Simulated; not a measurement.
{"material": "amorphous Al₀.₉B₀.₁O₁.₅ on Si", "family": "amorphous insulators on silicon, germanium and other cubic channels", "design": {"channel": "Si", "host": "Al", "guest": "B", "share": 0.1, "nitrogen": 0}, "what": "one periodic stack of amorphous Al₀.₉B₀.₁O₁.₅ and Si(001), with two interfaces", "formula": "Al49B5O97Si88", "method": "A stack is periodic, with two abrupt interfaces on Si(001), and has no native oxide, interlayer, hydrogen or fixed charge. The insulator has just enough extra anions to take the electrons of the faces' cut bonds. The insulator was melted and quenched between the faces by the learned potential PET-MAD, with every mass set to 25 u, under restraints that keep the channel whole, its back bonds free of anions, the anions apart and the film unpolarised. Then r²SCAN relaxed it for up to about eight steps at one k-point, with the channel's inner planes held, and lined up the two sides by the potentials at their atoms. The insulator's edges are medians over 6 cells of the glass alone, which PET-MAD quenched and r²SCAN relaxed. They are from PBE0 with 1/ε∞ of exact exchange, in one snapshot of PET-MAD's zero-point and 300 K vibrations. The channel's edges are HSE06's at r²SCAN's lattice, with the valence edge raised as spin–orbit coupling raises r²SCAN's. The code is our DFT code, but for the channel's lattice and spin–orbit shift and the glass's ε∞, which are VASP's.", "check_against_measurements": {"summary": "This method failed its check, against internal photoemission from one group on 12 channels and photoemission from seven groups on silicon. Between channels, a change in the insulator's conduction edge over the channel's valence edge was 0.68 eV off (root mean square), where 0.5 was allowed and predicting no change gives 0.70. A change of insulator was 0.69 eV off for electrons, against 0.64, and 0.87 for holes, against 0.92. Without silica, both were about twice as far off as predicting no change. Against internal photoemission, the conduction edges of insulators other than silica lay 0.5 eV too low on silicon, on average, and 0.5 eV too high on germanium. Barriers for holes were 0.7 eV too high on average, and Al₂O₃'s and HfO₂'s on silicon 0.9 to 2.3 eV too high. Nine of the alloy channels weren't compared, SiGe among them. The channel's gap, which the barrier for electrons subtracts, is unchecked, as are the density, the permittivity and the bonds.", "properties": {}}, "caveats": ["The potential feels no long-range field, and it sets where the ions near the interface end up, and so the interface's dipole. Melting eight pairs again in r²SCAN moved their mean barriers by up to 0.7 eV, and the standard errors leave that out.", "A stack has a gap if r²SCAN gives it over 0.3 eV at its one k-point. The others are averaged in, and the mean is unsound if they are the majority.", "By our own rule, a cell is partly crystallised if its cations' strongest Bragg peak is over half a perfect crystal's. Glassy ones have 0.15 to 0.4 of it, and some lie between.", "The hybrid's gaps of these glasses can miss those of real films by about 2 eV either way. Silica's is 9.9 eV against a measured 8.9 (Afanas'ev and Stesmans, 2000)."], "why_null": "On silicon, melts by this potential put the conduction edges of Al₂O₃, AlN and ZrO₂ 0.9 to 1.7 eV below those from internal photoemission, so such melts' barriers are left null where the cations are mostly Al or mostly Zr.", "against_photoemission": "This very pair wasn't compared. In the check's Al₂O₃ on Si, the insulator's conduction edge over the channel's valence edge is 1.37 eV below the median of 4 series of measurements (whose values span 0.6 eV), and the barrier for holes is 1.87 eV above the median of 6 series of measurements (whose values span 1.0 eV). This design may miss by another amount.", "this_stack": {"electron_barrier_ev": null, "hole_barrier_ev": null, "r2scan_gap_at_one_k_point_ev": 1.216}, "mean_of_all_stacks": {"electron_barrier_ev": null, "hole_barrier_ev": null, "percent_with_a_gap": 100.0}, "partly_crystallised": false, "strongest_bragg_peak_of_the_cations": 0.225, "mean_atom_of_the_channel_faces": {"bonds_to_insulator_anions": 2.0, "bonds_to_insulator_cations": 0.0, "bonds_along_the_face": 0.0, "share_with_under_four_bonds": 0.0}, "largest_force_left_ev_angstrom": 0.061, "quench_ps": 14.1, "structure_from_learned_potential": {"lattice_angstrom": [[10.88, 0.0, 0.0], [0.0, 10.88, 0.0], [0.0, 0.0, 32.334]], "sites_fractional": [["Si", 0.9823, 0.9791, 0.4204], ["Si", 0.2788, 0.2805, 0.4205], ["Si", 0.012, 0.49, 0.4229], ["Si", 0.2761, 0.7741, 0.4206], ["Si", 0.4872, 0.9814, 0.4241], ["Si", 0.796, 0.2832, 0.4223], ["Si", 0.4744, 0.4946, 0.4195], ["Si", 0.7834, 0.768, 0.4212], ["Si", 0.136, 0.3782, 0.3771], ["Si", 0.3846, 0.1292, 0.3817], ["Si", 0.1294, 0.8781, 0.3793], ["Si", 0.3725, 0.6299, 0.3759], ["Si", 0.6331, 0.3831, 0.3838], ["Si", 0.8793, 0.1271, 0.3792], ["Si", 0.6329, 0.8761, 0.3814], ["Si", 0.8922, 0.6276, 0.3804], ["Si", 0.0047, 0.2515, 0.3369], ["Si", 0.2544, 0.0066, 0.338], ["Si", 0.007, 0.7531, 0.3365], ["Si", 0.2515, 0.5042, 0.3345], ["Si", 0.509, 0.2544, 0.339], ["Si", 0.7503, 0.0037, 0.3375], ["Si", 0.5059, 0.7541, 0.3371], ["Si", 0.7556, 0.5054, 0.3388], ["Si", 0.125, 0.125, 0.2944], ["Si", 0.375, 0.375, 0.2944], ["Si", 0.125, 0.625, 0.2944], ["Si", 0.375, 0.875, 0.2944], ["Si", 0.625, 0.125, 0.2944], ["Si", 0.875, 0.375, 0.2944], ["Si", 0.625, 0.625, 0.2944], ["Si", 0.875, 0.875, 0.2944], ["Si", 0.0, 0.0, 0.2524], ["Si", 0.25, 0.25, 0.2524], ["Si", 0.0, 0.5, 0.2524], ["Si", 0.25, 0.75, 0.2524], ["Si", 0.5, 0.0, 0.2524], ["Si", 0.75, 0.25, 0.2524], ["Si", 0.5, 0.5, 0.2524], ["Si", 0.75, 0.75, 0.2524], ["Si", 0.125, 0.375, 0.2103], ["Si", 0.375, 0.125, 0.2103], ["Si", 0.125, 0.875, 0.2103], ["Si", 0.375, 0.625, 0.2103], ["Si", 0.625, 0.375, 0.2103], ["Si", 0.875, 0.125, 0.2103], ["Si", 0.625, 0.875, 0.2103], ["Si", 0.875, 0.625, 0.2103], ["Si", 0.0, 0.25, 0.1682], ["Si", 0.25, 0.0, 0.1682], ["Si", 0.0, 0.75, 0.1682], ["Si", 0.25, 0.5, 0.1682], ["Si", 0.5, 0.25, 0.1682], ["Si", 0.75, 0.0, 0.1682], ["Si", 0.5, 0.75, 0.1682], ["Si", 0.75, 0.5, 0.1682], ["Si", 0.125, 0.125, 0.1262], ["Si", 0.375, 0.375, 0.1262], ["Si", 0.125, 0.625, 0.1262], ["Si", 0.375, 0.875, 0.1262], ["Si", 0.625, 0.125, 0.1262], ["Si", 0.875, 0.375, 0.1262], ["Si", 0.625, 0.625, 0.1262], ["Si", 0.875, 0.875, 0.1262], ["Si", 0.9968, 0.0014, 0.0838], ["Si", 0.2526, 0.2451, 0.0832], ["Si", 0.0014, 0.4985, 0.0831], ["Si", 0.2489, 0.7515, 0.083], ["Si", 0.4978, 0.0016, 0.0825], ["Si", 0.7493, 0.25, 0.0826], ["Si", 0.5026, 0.5, 0.0851], ["Si", 0.7548, 0.7463, 0.0861], ["Si", 0.1218, 0.3662, 0.0419], ["Si", 0.3759, 0.1244, 0.0367], ["Si", 0.1218, 0.8775, 0.0413], ["Si", 0.3779, 0.6235, 0.0434], ["Si", 0.6285, 0.3815, 0.0412], ["Si", 0.8693, 0.1211, 0.0398], ["Si", 0.6285, 0.8683, 0.0459], ["Si", 0.8781, 0.6277, 0.0417], ["Si", 0.0089, 0.2281, 0.9975], ["Si", 0.2175, 0.0196, 0.997], ["Si", 0.9787, 0.7732, 0.9989], ["Si", 0.271, 0.4762, 0.0052], ["Si", 0.4862, 0.281, 0.9983], ["Si", 0.7622, 0.969, 0.0004], ["Si", 0.5244, 0.7292, 0.0031], ["Si", 0.7345, 0.5286, 0.9993], ["O", 0.6004, 0.8474, 0.8892], ["O", 0.4106, 0.0301, 0.5556], ["Al", 0.7609, 0.5045, 0.5504], ["Al", 0.8511, 0.7686, 0.6537], ["Al", 0.5509, 0.7092, 0.8662], ["O", 0.4534, 0.4509, 0.595], ["O", 0.1376, 0.2647, 0.6747], ["Al", 0.2046, 0.6186, 0.5847], ["O", 0.0096, 0.7399, 0.6609], ["Al", 0.6678, 0.8092, 0.5654], ["Al", 0.7124, 0.4726, 0.8463], ["O", 0.9996, 0.8506, 0.5888], ["O", 0.0939, 0.6605, 0.5442], ["O", 0.5567, 0.7942, 0.5196], ["Al", 0.5757, 0.1984, 0.8223], ["O", 0.8019, 0.4935, 0.9566], ["O", 0.0119, 0.495, 0.8186], ["O", 0.9695, 0.8086, 0.892], ["O", 0.2643, 0.1242, 0.8117], ["Al", 0.7689, 0.4857, 0.6453], ["O", 0.3253, 0.6125, 0.5476], ["Al", 0.0112, 0.3764, 0.8525], ["Al", 0.0984, 0.1603, 0.4871], ["Al", 0.4872, 0.4759, 0.6897], ["O", 0.036, 0.7206, 0.9551], ["O", 0.3725, 0.3763, 0.9871], ["Al", 0.5089, 0.3986, 0.7825], ["O", 0.942, 0.2792, 0.9564], ["Al", 0.5368, 0.0677, 0.5935], ["O", 0.6299, 0.9714, 0.562], ["O", 0.9169, 0.4505, 0.6532], ["O", 0.0634, 0.9892, 0.8394], ["O", 0.5804, 0.5489, 0.8721], ["B", 0.0493, 0.7463, 0.9143], ["O", 0.1566, 0.6889, 0.8943], ["O", 0.5632, 0.2186, 0.5947], ["O", 0.2179, 0.7208, 0.7132], ["B", 0.4904, 0.9205, 0.6662], ["O", 0.742, 0.7547, 0.7587], ["O", 0.6832, 0.9984, 0.9587], ["O", 0.3785, 0.3863, 0.4345], ["Al", 0.9471, 0.8873, 0.8463], ["O", 0.0393, 0.2516, 0.6082], ["Al", 0.0316, 0.6352, 0.8001], ["O", 0.3054, 0.449, 0.8967], ["O", 0.9657, 0.2123, 0.8491], ["O", 0.8549, 0.6121, 0.5732], ["Al", 0.1758, 0.5321, 0.9167], ["O", 0.741, 0.5918, 0.8098], ["O", 0.8825, 0.8745, 0.4352], ["Al", 0.8606, 0.9392, 0.5786], ["O", 0.5626, 0.7088, 0.5969], ["O", 0.6244, 0.6259, 0.987], ["Al", 0.5484, 0.1811, 0.9082], ["O", 0.1852, 0.4683, 0.6071], ["O", 0.2231, 0.7356, 0.6248], ["B", 0.7666, 0.088, 0.7605], ["Al", 0.6431, 0.9302, 0.843], ["Al", 0.5849, 0.3611, 0.6108], ["O", 0.8032, 0.9723, 0.8445], ["O", 0.5234, 0.0281, 0.8252], ["O", 0.1436, 0.1264, 0.5389], ["O", 0.2385, 0.3463, 0.7541], ["O", 0.2518, 0.9524, 0.9537], ["Al", 0.1332, 0.1421, 0.6389], ["B", 0.8551, 0.2985, 0.4984], ["O", 0.3918, 0.6729, 0.8606], ["O", 0.6732, 0.166, 0.8715], ["Al", 0.3192, 0.3734, 0.6164], ["O", 0.0485, 0.8863, 0.7453], ["O", 0.994, 0.6457, 0.7447], ["Al", 0.6918, 0.8735, 0.7235], ["O", 0.8337, 0.4052, 0.8748], ["B", 0.7035, 0.7, 0.7963], ["Al", 0.1252, 0.1347, 0.8456], ["Al", 0.2919, 0.2882, 0.8825], ["O", 0.3842, 0.4381, 0.8157], ["Al", 0.9988, 0.1855, 0.5614], ["Al", 0.1735, 0.6218, 0.4973], ["Al", 0.0797, 0.6369, 0.6983], ["O", 0.7695, 0.8535, 0.6164], ["O", 0.9047, 0.3859, 0.4316], ["O", 0.2247, 0.1433, 0.8945], ["Al", 0.059, 0.3897, 0.6425], ["O", 0.7826, 0.235, 0.4704], ["O", 0.0802, 0.5294, 0.4665], ["Al", 0.5608, 0.9199, 0.937], ["O", 0.8725, 0.8735, 0.9865], ["Al", 0.3205, 0.7314, 0.6708], ["Al", 0.4801, 0.5896, 0.5648], ["Al", 0.2242, 0.3693, 0.7038], ["Al", 0.2996, 0.2838, 0.7971], ["O", 0.5213, 0.4888, 0.7403], ["Al", 0.2689, 0.0924, 0.5717], ["O", 0.1766, 0.3072, 0.8423], ["O", 0.5264, 0.0197, 0.471], ["O", 0.2851, 0.219, 0.6061], ["O", 0.5265, 0.0137, 0.6434], ["O", 0.733, 0.6994, 0.4622], ["Al", 0.9692, 0.9898, 0.7121], ["O", 0.0473, 0.0084, 0.6655], ["O", 0.8193, 0.8274, 0.5398], ["O", 0.3087, 0.911, 0.8623], ["O", 0.0464, 0.4433, 0.9037], ["O", 0.4669, 0.0398, 0.9171], ["O", 0.7207, 0.4303, 0.5958], ["O", 0.5886, 0.8392, 0.6833], ["O", 0.88, 0.0883, 0.742], ["Al", 0.5196, 0.956, 0.5193], ["O", 0.9708, 0.2483, 0.5104], ["O", 0.6746, 0.0099, 0.7479], ["O", 0.1933, 0.0059, 0.6107], ["Al", 0.1989, 0.8181, 0.7593], ["O", 0.1162, 0.1273, 0.9857], ["O", 0.328, 0.8936, 0.7747], ["Al", 0.3614, 0.9946, 0.8137], ["O", 0.7403, 0.1585, 0.7955], ["O", 0.5004, 0.5812, 0.459], ["O", 0.6177, 0.4243, 0.6618], ["O", 0.4495, 0.2559, 0.8723], ["O", 0.1732, 0.7218, 0.8058], ["O", 0.6227, 0.7741, 0.8194], ["O", 0.4624, 0.2411, 0.7835], ["O", 0.8471, 0.8633, 0.703], ["O", 0.6308, 0.3635, 0.8175], ["Al", 0.818, 0.1421, 0.8448], ["O", 0.556, 0.2521, 0.9552], ["Al", 0.3072, 0.0088, 0.908], ["Al", 0.9126, 0.7839, 0.7535], ["O", 0.3832, 0.8747, 0.4309], ["Al", 0.9455, 0.7277, 0.5556], ["O", 0.483, 0.8045, 0.9621], ["O", 0.4525, 0.6303, 0.6692], ["O", 0.3766, 0.8792, 0.6722], ["O", 0.2057, 0.5457, 0.9676], ["O", 0.9317, 0.7691, 0.8083], ["Al", 0.6005, 0.6655, 0.488], ["Al", 0.4188, 0.5072, 0.8622], ["O", 0.2353, 0.7296, 0.4663], ["O", 0.2128, 0.2364, 0.4625], ["O", 0.3596, 0.3893, 0.6712], ["O", 0.7408, 0.6454, 0.6606], ["Al", 0.5897, 0.7027, 0.6507], ["O", 0.0414, 0.037, 0.4614], ["O", 0.8194, 0.402, 0.5164], ["Al", 0.8974, 0.4055, 0.9269], ["Al", 0.1075, 0.8725, 0.6293], ["Al", 0.2533, 0.7583, 0.8532], ["O", 0.882, 0.0889, 0.5721], ["O", 0.6151, 0.5668, 0.533], ["O", 0.1331, 0.4935, 0.6851]]}, "structure_after_r2scan": {"lattice_angstrom": [[10.88, 0.0, 0.0], [0.0, 10.88, 0.0], [0.0, 0.0, 32.334]], "sites_fractional": [["Si", 0.9796, 0.9745, 0.4195], ["Si", 0.2711, 0.279, 0.4199], ["Si", 0.9906, 0.4858, 0.4184], ["Si", 0.2735, 0.7713, 0.4184], ["Si", 0.4811, 0.9789, 0.4235], ["Si", 0.7856, 0.2727, 0.4197], ["Si", 0.4709, 0.4886, 0.4198], ["Si", 0.7771, 0.7673, 0.4202], ["Si", 0.13, 0.3781, 0.3769], ["Si", 0.3781, 0.1271, 0.382], ["Si", 0.1264, 0.8755, 0.3784], ["Si", 0.3731, 0.6264, 0.3761], ["Si", 0.6262, 0.3778, 0.3833], ["Si", 0.8775, 0.1224, 0.3782], ["Si", 0.6279, 0.8762, 0.3814], ["Si", 0.8801, 0.6273, 0.3781], ["Si", 0.0024, 0.2496, 0.3363], ["Si", 0.2521, 0.0041, 0.3374], ["Si", 0.0037, 0.7505, 0.3358], ["Si", 0.2497, 0.5027, 0.3346], ["Si", 0.5038, 0.2509, 0.3385], ["Si", 0.7481, 0.0005, 0.3367], ["Si", 0.504, 0.7525, 0.3368], ["Si", 0.7494, 0.5004, 0.3377], ["Si", 0.125, 0.125, 0.2944], ["Si", 0.375, 0.375, 0.2944], ["Si", 0.125, 0.625, 0.2944], ["Si", 0.375, 0.875, 0.2944], ["Si", 0.625, 0.125, 0.2944], ["Si", 0.875, 0.375, 0.2944], ["Si", 0.625, 0.625, 0.2944], ["Si", 0.875, 0.875, 0.2944], ["Si", 0.0, 0.0, 0.2524], ["Si", 0.25, 0.25, 0.2524], ["Si", 0.0, 0.5, 0.2524], ["Si", 0.25, 0.75, 0.2524], ["Si", 0.5, 0.0, 0.2524], ["Si", 0.75, 0.25, 0.2524], ["Si", 0.5, 0.5, 0.2524], ["Si", 0.75, 0.75, 0.2524], ["Si", 0.125, 0.375, 0.2103], ["Si", 0.375, 0.125, 0.2103], ["Si", 0.125, 0.875, 0.2103], ["Si", 0.375, 0.625, 0.2103], ["Si", 0.625, 0.375, 0.2103], ["Si", 0.875, 0.125, 0.2103], ["Si", 0.625, 0.875, 0.2103], ["Si", 0.875, 0.625, 0.2103], ["Si", 0.0, 0.25, 0.1682], ["Si", 0.25, 0.0, 0.1682], ["Si", 0.0, 0.75, 0.1682], ["Si", 0.25, 0.5, 0.1682], ["Si", 0.5, 0.25, 0.1682], ["Si", 0.75, 0.0, 0.1682], ["Si", 0.5, 0.75, 0.1682], ["Si", 0.75, 0.5, 0.1682], ["Si", 0.125, 0.125, 0.1262], ["Si", 0.375, 0.375, 0.1262], ["Si", 0.125, 0.625, 0.1262], ["Si", 0.375, 0.875, 0.1262], ["Si", 0.625, 0.125, 0.1262], ["Si", 0.875, 0.375, 0.1262], ["Si", 0.625, 0.625, 0.1262], ["Si", 0.875, 0.875, 0.1262], ["Si", 0.9956, 0.0014, 0.0838], ["Si", 0.2513, 0.2454, 0.0831], ["Si", 0.0007, 0.4987, 0.0833], ["Si", 0.2484, 0.7514, 0.0834], ["Si", 0.4971, 0.0019, 0.0827], ["Si", 0.7486, 0.2502, 0.0828], ["Si", 0.5018, 0.5005, 0.0851], ["Si", 0.7539, 0.7471, 0.0861], ["Si", 0.1192, 0.3661, 0.0419], ["Si", 0.374, 0.1233, 0.0365], ["Si", 0.1198, 0.8758, 0.0415], ["Si", 0.3754, 0.6233, 0.0435], ["Si", 0.6265, 0.3804, 0.0412], ["Si", 0.8664, 0.1205, 0.0397], ["Si", 0.626, 0.8682, 0.0459], ["Si", 0.8761, 0.6264, 0.0417], ["Si", 0.0074, 0.2267, 0.9982], ["Si", 0.2139, 0.0189, 0.9978], ["Si", 0.9743, 0.7737, 0.9998], ["Si", 0.2687, 0.4753, 0.0058], ["Si", 0.4823, 0.2812, 0.999], ["Si", 0.7597, 0.9681, 0.0005], ["Si", 0.522, 0.7278, 0.0037], ["Si", 0.7307, 0.5284, 0.9999], ["O", 0.5933, 0.8476, 0.8899], ["O", 0.4073, 0.0289, 0.5549], ["Al", 0.7622, 0.4934, 0.5503], ["Al", 0.8469, 0.7667, 0.6565], ["Al", 0.5426, 0.7095, 0.8676], ["O", 0.4556, 0.4399, 0.5959], ["O", 0.1334, 0.2624, 0.673], ["Al", 0.207, 0.6186, 0.584], ["O", 0.0035, 0.7366, 0.6631], ["Al", 0.6577, 0.8014, 0.5632], ["Al", 0.7055, 0.4722, 0.8473], ["O", 0.9971, 0.841, 0.5894], ["O", 0.0967, 0.6602, 0.5421], ["O", 0.5503, 0.7911, 0.5184], ["Al", 0.5663, 0.1983, 0.8241], ["O", 0.7965, 0.4925, 0.9568], ["O", 0.0075, 0.4934, 0.8189], ["O", 0.9661, 0.8097, 0.8922], ["O", 0.2581, 0.1224, 0.812], ["Al", 0.7647, 0.4818, 0.6471], ["O", 0.3399, 0.6202, 0.5559], ["Al", 0.0035, 0.3765, 0.8534], ["Al", 0.0924, 0.1548, 0.4861], ["Al", 0.4818, 0.4711, 0.6896], ["O", 0.0312, 0.7194, 0.9556], ["O", 0.3695, 0.3764, 0.9865], ["Al", 0.5028, 0.3972, 0.7833], ["O", 0.9405, 0.2779, 0.9567], ["Al", 0.5332, 0.0604, 0.5931], ["O", 0.6249, 0.9635, 0.5616], ["O", 0.9117, 0.4424, 0.6547], ["O", 0.055, 0.9911, 0.8386], ["O", 0.5724, 0.5492, 0.8724], ["B", 0.0436, 0.7458, 0.9151], ["O", 0.1499, 0.6867, 0.8945], ["O", 0.5719, 0.2079, 0.5978], ["O", 0.2119, 0.7158, 0.7146], ["B", 0.4809, 0.9146, 0.6671], ["O", 0.7344, 0.7545, 0.7598], ["O", 0.6794, 0.998, 0.9586], ["O", 0.3724, 0.3825, 0.4345], ["Al", 0.9409, 0.888, 0.8468], ["O", 0.0322, 0.2481, 0.6069], ["Al", 0.0245, 0.6345, 0.8011], ["O", 0.2981, 0.4476, 0.8962], ["O", 0.9591, 0.2127, 0.8499], ["O", 0.873, 0.5873, 0.5708], ["Al", 0.1697, 0.5311, 0.9177], ["O", 0.7342, 0.5903, 0.8102], ["O", 0.8798, 0.87, 0.4348], ["Al", 0.8554, 0.9285, 0.5804], ["O", 0.5662, 0.7057, 0.5986], ["O", 0.6224, 0.6265, 0.9867], ["Al", 0.543, 0.179, 0.9092], ["O", 0.1816, 0.4661, 0.6064], ["O", 0.2152, 0.733, 0.6263], ["B", 0.7624, 0.0886, 0.7611], ["Al", 0.6362, 0.9301, 0.8439], ["Al", 0.5853, 0.3522, 0.6127], ["O", 0.796, 0.9718, 0.8448], ["O", 0.5165, 0.0265, 0.8253], ["O", 0.138, 0.1226, 0.5382], ["O", 0.2322, 0.3353, 0.7531], ["O", 0.2466, 0.9504, 0.9543], ["Al", 0.1255, 0.1391, 0.6378], ["B", 0.8415, 0.2813, 0.4973], ["O", 0.3842, 0.673, 0.8603], ["O", 0.6661, 0.1643, 0.8717], ["Al", 0.3156, 0.3707, 0.6156], ["O", 0.0437, 0.8843, 0.7459], ["O", 0.9868, 0.6436, 0.7457], ["Al", 0.6847, 0.8739, 0.7248], ["O", 0.8282, 0.4061, 0.8754], ["B", 0.6965, 0.6992, 0.7973], ["Al", 0.1191, 0.1345, 0.8461], ["Al", 0.2864, 0.2866, 0.8829], ["O", 0.3769, 0.437, 0.8159], ["Al", 0.992, 0.1786, 0.5603], ["Al", 0.1354, 0.6282, 0.4903], ["Al", 0.0736, 0.6328, 0.6994], ["O", 0.7687, 0.8533, 0.62], ["O", 0.8895, 0.3795, 0.4296], ["O", 0.2188, 0.1419, 0.8946], ["Al", 0.0543, 0.3869, 0.6411], ["O", 0.7758, 0.2189, 0.4676], ["O", 0.0425, 0.5332, 0.4637], ["Al", 0.5552, 0.9193, 0.9384], ["O", 0.8699, 0.8738, 0.9855], ["Al", 0.3137, 0.7253, 0.6718], ["Al", 0.4876, 0.5827, 0.5683], ["Al", 0.2182, 0.3655, 0.7032], ["Al", 0.2931, 0.2813, 0.7974], ["O", 0.5124, 0.4847, 0.7405], ["Al", 0.2643, 0.0902, 0.5708], ["O", 0.171, 0.3055, 0.8424], ["O", 0.5223, 0.0182, 0.4704], ["O", 0.282, 0.2168, 0.6048], ["O", 0.5155, 0.0029, 0.6423], ["O", 0.7275, 0.6992, 0.4616], ["Al", 0.9653, 0.9884, 0.7129], ["O", 0.0425, 0.0051, 0.6658], ["O", 0.8131, 0.8115, 0.5431], ["O", 0.3007, 0.9105, 0.8626], ["O", 0.0406, 0.4424, 0.9042], ["O", 0.4609, 0.0383, 0.9175], ["O", 0.7141, 0.4332, 0.5974], ["O", 0.5814, 0.8359, 0.6851], ["O", 0.876, 0.087, 0.7428], ["Al", 0.5142, 0.9524, 0.5183], ["O", 0.9604, 0.2378, 0.5092], ["O", 0.6696, 0.012, 0.748], ["O", 0.187, 0.004, 0.6101], ["Al", 0.1933, 0.8158, 0.7599], ["O", 0.1149, 0.1274, 0.985], ["O", 0.3216, 0.8927, 0.775], ["Al", 0.3544, 0.9929, 0.8143], ["O", 0.7354, 0.1594, 0.7959], ["O", 0.5005, 0.5681, 0.4608], ["O", 0.6154, 0.4171, 0.6638], ["O", 0.4437, 0.2517, 0.8721], ["O", 0.1663, 0.7208, 0.8064], ["O", 0.6155, 0.7726, 0.8205], ["O", 0.4566, 0.2402, 0.7843], ["O", 0.8413, 0.8621, 0.705], ["O", 0.6235, 0.363, 0.8187], ["Al", 0.8116, 0.1419, 0.8452], ["O", 0.5507, 0.2521, 0.9553], ["Al", 0.3011, 0.0075, 0.9088], ["Al", 0.9068, 0.7828, 0.7543], ["O", 0.3783, 0.871, 0.4324], ["Al", 0.9447, 0.7175, 0.5568], ["O", 0.4778, 0.8022, 0.9625], ["O", 0.4487, 0.6266, 0.6693], ["O", 0.3683, 0.8735, 0.6749], ["O", 0.2032, 0.5449, 0.968], ["O", 0.9249, 0.7687, 0.8091], ["Al", 0.5969, 0.6604, 0.4878], ["Al", 0.4107, 0.5077, 0.8623], ["O", 0.2246, 0.7221, 0.4632], ["O", 0.2034, 0.237, 0.4621], ["O", 0.3541, 0.3857, 0.6708], ["O", 0.7376, 0.6418, 0.6624], ["Al", 0.5874, 0.7007, 0.6522], ["O", 0.0402, 0.0282, 0.4612], ["O", 0.7971, 0.3776, 0.5175], ["Al", 0.8925, 0.4037, 0.928], ["Al", 0.1039, 0.8695, 0.6296], ["Al", 0.2452, 0.7578, 0.854], ["O", 0.8816, 0.0767, 0.5728], ["O", 0.6214, 0.5709, 0.5349], ["O", 0.1283, 0.4908, 0.6852]]}, "definitions": "The barrier for holes is the channel's valence edge less the insulator's, and that for electrons is the insulator's conduction edge less the channel's. By our own rule, the glass's valence edge passes over one filled level for every 20 anions, which in oxides usually puts it 0.2 to 0.7 eV under the highest, and with nitrogen can put it further. Its conduction edge passes over up to as many empty levels that are spread over fewer than ten atoms.", "run_times": ["r²SCAN and HSE06 on the channel's crystal in our DFT code (8 atoms): 26 s on 16 vCPUs (Intel Xeon).", "melt, quench and vibrations of the glass with PET-MAD, 6 runs (125 atoms): 1,231 to 2,042 s each on 4 vCPUs (AMD EPYC, Intel Xeon).", "r²SCAN relaxation of the glass in our DFT code, 6 runs (125 atoms): 107 to 1,003 s each on 16 vCPUs (AMD EPYC, Intel Xeon).", "levels of the glass in our DFT code, once with HSE06 and twice with dielectric-dependent PBE0, 6 runs (125 atoms): 132 to 288 s each on 16 vCPUs (AMD EPYC, Intel Xeon).", "melt and quench of the insulator on the channel with PET-MAD, 10 runs (239 atoms): 519 to 1,408 s each on 16 vCPUs (AMD EPYC, Intel Xeon).", "r²SCAN relaxation of the stack in our DFT code, 10 runs (239 atoms): 69 to 215 s each on 16 vCPUs (AMD EPYC, Intel Xeon)."]}